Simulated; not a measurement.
{"formula": "RbKAs2O6", "space_group": "C2/c", "property": "electric field gradients and quadrupole couplings", "method": {"name": "r²SCAN", "program": "dft", "known_error": "In our tests on 74 crystals, 83 quadrupole couplings of various elements lay typically 10% from the measured ones, and within 25% four times in five, though small ones can be far off."}, "notes": ["The gradients are for atoms at rest. Vzz is the tensor's principal value of largest size. A coupling is the size of eQVzz/h, for the isotope's tabulated quadrupole moment Q (Stone, IAEA, INDC(NDS)-0833, 2021). A site's number counts its element's sites in the structure's order.", "The remaining notes are on the crystal's structure and ground state.", "The gap in r²SCAN is typically 20 to 30% too narrow, by our tests."], "structure": {"cell": {"a": 11.554, "b": 11.601, "c": 5.033, "beta": 89.99}, "sites": [["Rb", "4e", 0, 0.1856, 0.25], ["K", "4e", 0, 0.6102, 0.25], ["As", "8f", 0.233, 0.0877, 0.7808], ["O", "8f", 0.1254, 0.4046, 0.2356], ["O", "8f", 0.1463, 0.1968, 0.7298], ["O", "8f", 0.1854, 0.0332, 0.092]], "relaxed_in": "r²SCAN", "starting_structure": "a calculated one from the Alexandria database"}, "values": {"sites": {"Rb": {"Vzz_1e21_V_per_m2": -2.83, "asymmetry": 0.46, "isotope": "87Rb", "quadrupole_coupling_size_MHz": 9.13, "highest_NQR_line_MHz": 4.72}, "K": {"Vzz_1e21_V_per_m2": 0.74, "asymmetry": 0.15, "isotope": "39K", "quadrupole_coupling_size_MHz": 1.08, "highest_NQR_line_MHz": 0.541}, "As": {"Vzz_1e21_V_per_m2": -20.1, "asymmetry": 0.47, "Vzz_axis": "at 26° to its shortest bond (to O)", "isotope": "75As", "quadrupole_coupling_size_MHz": 151, "highest_NQR_line_MHz": 78.2}, "O1": {"Vzz_1e21_V_per_m2": 14.4, "asymmetry": 0.13, "isotope": "17O", "quadrupole_coupling_size_MHz": 8.91, "highest_NQR_line_MHz": 2.66}, "O2": {"Vzz_1e21_V_per_m2": 14.7, "asymmetry": 0.11, "isotope": "17O", "quadrupole_coupling_size_MHz": 9.08, "highest_NQR_line_MHz": 2.72}, "O3": {"Vzz_1e21_V_per_m2": 14.0, "asymmetry": 0.56, "isotope": "17O", "quadrupole_coupling_size_MHz": 8.66, "highest_NQR_line_MHz": 2.47}}}, "ground_state": {"method": "r²SCAN", "program": "dft", "energy_above_hull_meV_per_atom": 6, "magnetic_order": "none"}, "notes_on_the_results": {"notes": ["By Löwdin's projections, As's p orbital along the axis of Vzz holds 0.66 electrons, and the two across it 0.68 each on average. These counts move charge from anions to cations, so they compare only between sites with like neighbours, and to about 0.03 electron. In our tests an imbalance of under 0.2 electron followed the gradient poorly."]}, "run_times": {"this_property": ["r²SCAN single point with electric field gradients (20 atoms, 135 k-points): 10 s on 16 vCPUs (Intel Xeon).", "r²SCAN single point (20 atoms, 135 k-points): 18 s on 16 vCPUs (Intel Xeon).", "Together these used 7.5 vCPU-minutes."]}}